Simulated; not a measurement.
{"formula": "Ba2Pd3CuSn4", "space_group": "P-4m2", "property": "relaxed structure and formation energy", "method": {"name": "r²SCAN", "program": "dft", "known_error": "On alloys and other crystals with few anions or none in our tests, it missed measured formation enthalpies by 0.05 eV per atom and volumes by 1.5% on average. Its competing phases and elements may have used any of our builds. Put on one zero, their energies agreed within 0.13 meV per atom in nine of ten, but about one magnetic run in fifty ended in another state."}, "notes": ["A learned potential took the relaxation's first steps, and DFT finished it. No distortion of lower symmetry was looked for, except any that an order of spins or orbitals brings, so the crystal may be unstable against one.", "The values with spin–orbit coupling rest on a further run, with no atom moved. All the others leave it out.", "The hull is built from a list of measured and predicted phases of these elements, in the same method. Most of those were relaxed by a learned potential and then loosely by DFT, which in a few left the potential's cell as it was.", "In our tests the cohesive energies of 22 transition metals missed by 0.4 eV per atom on average, and a compound carries its elements' errors in proportion.", "The states at the Fermi level are averaged over about 0.1 eV.", "A label such as Pd1 counts that element's sites, in the structure's order.", "The formation energy is relative to bcc Ba, fcc Pd (ferromagnetic in r²SCAN, unlike the real metal; the moments lower that metal by about 10 meV per Pd atom), fcc Cu and grey Sn.", "Our list of phases has no other structure of this formula, so none was compared.", "r²SCAN puts grey tin, the reference for Sn, about 0.1 eV per atom too far below white tin, the metal (against the real difference in Mehl et al., arXiv:2010.07168). So a metal's formation energy can be about 0.1 eV too high for each Sn atom, as our fit to measured intermetallics also finds, with a wide scatter. That changes its energy above the hull only where elemental Sn is a competing phase."], "structure": {"cell": {"a": 4.735, "c": 10.842}, "sites": [["Ba", "2g", 0, 0.5, 0.2451], ["Pd", "1a", 0, 0, 0], ["Pd", "2g", 0, 0.5, 0.6287], ["Cu", "1b", 0.5, 0.5, 0], ["Sn", "1c", 0.5, 0.5, 0.5], ["Sn", "1d", 0, 0, 0.5], ["Sn", "2g", 0, 0.5, 0.8838]], "relaxed_in": "r²SCAN", "before_relaxation": {"source": "a calculated one from the Alexandria database", "space_group": "P-4m2", "cell": {"a": 4.751, "c": 11.056}, "sites": [["Ba", "2g", 0, 0.5, 0.2449], ["Pd", "1a", 0, 0, 0], ["Pd", "2g", 0, 0.5, 0.6296], ["Cu", "1b", 0.5, 0.5, 0], ["Sn", "1c", 0.5, 0.5, 0.5], ["Sn", "1d", 0, 0, 0.5], ["Sn", "2g", 0, 0.5, 0.8815]]}}, "values": {"formation_energy_eV_per_atom": -0.648, "energy_above_hull_meV_per_atom": 28, "cohesive_energy_eV_per_atom": 3.98, "band_gap_eV": 0.0, "states_at_fermi_level_per_eV_per_atom": 0.5, "unenhanced_sommerfeld_coefficient_mJ_per_K2_per_mol_of_atoms": 1.17, "density_g_per_cm3": 7.73, "volume_Å3_per_atom": 24.31, "magnetic_order": "none", "formation_energy_with_spin_orbit_eV_per_atom": -0.645, "band_gap_with_spin_orbit_eV": 0.0, "states_at_fermi_level_with_spin_orbit_per_eV_per_atom": 0.5, "dimensions_of_bonding": 3, "is_polar": false, "nearest_neighbours_Å": {"Cu–Sn": 2.68, "Pd–Sn": 2.68, "Ba–Pd": 3.56}, "neighbours": {"Ba": "6 Pd (2 at 3.56 and 4 at 3.62 Å), 2 Cu at 3.56 Å and 9 Sn (4 at 3.63, 4 at 3.64 and 1 at 3.92 Å)", "Pd1": "4 Sn at 2.68 Å, 4 Cu at 3.35 Å and 4 Ba at 3.56 Å", "Pd2": "5 Sn (4 at 2.75 and 1 at 2.77 Å) and 4 Ba at 3.62 Å", "Cu": "4 Sn at 2.68 Å, 4 Pd at 3.35 Å and 4 Ba at 3.56 Å", "Sn1 and Sn2": "4 Pd at 2.75 Å, 4 Sn at 3.35 Å and 4 Ba at 3.64 Å [distorted cuboctahedron]", "Sn3": "3 Pd (2 at 2.68 and 1 at 2.77 Å), 2 Cu at 2.68 Å and 5 Ba (4 at 3.63 and 1 at 3.92 Å)"}, "lowest_mixture_of_other_formulas": [{"formula": "BaPd2Sn2", "space_group": "P2_1/m", "share_of_atoms": 0.5, "formation_energy_eV_per_atom": -0.752, "structure_is_from": "OQMD"}, {"formula": "BaPdSn2", "space_group": "Cmcm", "share_of_atoms": 0.4, "formation_energy_eV_per_atom": -0.748, "structure_is_by_analogy": true}, {"formula": "Cu", "share_of_atoms": 0.1}], "energy_above_that_mixture_meV_per_atom": 28}, "notes_on_the_results": {"notes": ["No lower state came from starting with parallel or opposed spins."]}, "run_times": {"relaxation_and_ground_state": ["The learned potential PET-MAD, first guess at the structure, which DFT may not use (10 atoms): 9 s on 4 vCPUs (Intel Xeon).", "r²SCAN single point, 10 runs: from 15 s (10 atoms, 128 k-points, light settings) to 73 s (20 atoms, 64 k-points, spin-polarised, light settings) on 4 vCPUs (AMD EPYC), summing to 6.2 min.", "r²SCAN single point (20 atoms, 64 k-points, spin-polarised, light settings): 30 s on 16 vCPUs (AMD EPYC).", "r²SCAN relaxation (10 atoms, 192 k-points, 5 steps): 13 s on 16 vCPUs (AMD EPYC).", "r²SCAN single point with band energies (10 atoms, 196 k-points, bands at 93 k-points): 14 s on 16 vCPUs (AMD EPYC).", "r²SCAN single point with density of states (10 atoms, 72 k-points, 576-point k-mesh for the density of states): 36 s on 4 vCPUs (AMD EPYC).", "r²SCAN+SOC single point with density of states (10 atoms, 72 k-points, 576-point k-mesh for the density of states): 32 s on 16 vCPUs (AMD EPYC).", "Together these used 51 vCPU-minutes."]}}